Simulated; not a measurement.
{"formula": "RuRhIn2", "space_group": "Fm-3m", "property": "orbital make-up of the electronic states", "method": {"name": "r²SCAN, with Löwdin's projections of the states", "program": "our DFT code", "known_error": "In our tests on 61 crystals, our DFT code and VASP agreed within 0.05 eV on a centre and 1 point on a share nine times in ten, but another choice of orbitals often changes a share by 10 to 60% of itself, and typically moves a centre by 0.1 eV, or by 0.3 for an early metal's d and 0.7 for a metal's p."}, "notes": ["Our DFT code projects the states on free atoms' orbitals, made orthogonal by Löwdin's method, and our own script averages over energy, so counts and shares are approximate.", "A shell's centre is the mean energy of the middle 80% of its filled states, over all its element's atoms, and its marks are the means around their 10% and 90% points. Its count includes its share of the bonds, so a formally empty shell has one too.", "Energies are from the Fermi level, and states are counted down to −12 eV, or −17 for In 5s and In 5p. A shell may have gaps between its marks, so its centre is a mean and needn't be a level. Weight in a distant band can pull a mark far out, and the centre too.", "Densities of states are of both spins, and are converged to about 5%, except beside narrow peaks and in dips. Those at the Fermi level are averaged over about 0.1 eV, so beside a steep edge they take in its tail.", "The rest of the states lies in shells that aren't named, such as most elements' outer s, or in no orbital, as between the atoms. Most metals' empty p shells aren't projected on, so their neighbours' counts and shares take in part of that weight.", "These states are calculated without spin–orbit coupling, which would split In 5p."], "structure": {"cell": {"a": 6.4}, "sites": [["Ru", "4a", 0, 0, 0], ["Rh", "4b", 0.5, 0.5, 0.5], ["In", "8c", 0.25, 0.25, 0.25]], "relaxed_in": "r²SCAN", "starting_structure": "a calculated one from the Alexandria database"}, "values": {"filled_shells": {"Ru 4d": {"electrons_per_atom": 7.6, "centre_eV": -1.67, "lower_mark_eV": -4.1, "upper_mark_eV": -0.6}, "Rh 4d": {"electrons_per_atom": 8.5, "centre_eV": -2.26, "lower_mark_eV": -4.2, "upper_mark_eV": -0.8}, "In 5s": {"electrons_per_atom": 0.9, "centre_eV": -6.6, "lower_mark_eV": -8.8, "upper_mark_eV": -4.1}, "In 5p": {"electrons_per_atom": 2.0, "centre_eV": -3.8, "lower_mark_eV": -7.4, "upper_mark_eV": -1.3}}, "states_at_the_fermi_level_per_eV_per_atom": 0.31, "mean_states_per_eV_per_atom_in_ranges_from_the_fermi_level": {"−1.5 to 0 eV": 1.07, "−0.3 to 0 eV": 0.37, "0 to 0.3 eV": 0.28, "0 to 1.5 eV": 0.4}, "shares_at_the_fermi_level_percent": {"Ru 4d": 53, "Rh 4d": 25, "In 5p": 16, "In 5s": 1, "the rest": 5}, "states_at_the_fermi_level_per_eV_per_atom_of_its_element": {"Ru 4d": 0.67, "Rh 4d": 0.32, "In 5s": 0.007, "In 5p": 0.098}}, "ground_state": {"method": "r²SCAN", "program": "our DFT code", "energy_above_hull_meV_per_atom": 59, "magnetic_order": "none"}, "notes_on_the_results": {"notes": ["Within 1.5 eV of the Fermi level the density of states, per eV and atom and averaged over about 0.1 eV, is highest (2.75) at −0.85 eV. It stays above half of that from −1.03 to −0.63 eV. Within 1.5 eV of the Fermi level it is lowest (0.20) at +0.60 eV."]}, "run_times": {"this_property": ["Our DFT code, r²SCAN single point with density of states (4 atoms, 10×10×10 k-mesh, 18×18×18 k-mesh for the density of states): 12 s on 4 vCPUs (AMD EPYC)."]}}